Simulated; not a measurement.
{"formula": "La2Zn15Al2", "space_group": "R-3m", "property": "plasma frequency and Fermi velocity", "method": {"name": "r²SCAN", "program": "The DFT code and BoltzTraP2 26.3.1", "known_error": "In our tests on 28 metals, its plasma frequencies missed the measured ones by 13% in the median and were mostly too high, most of all in the magnets Fe and FeSn, at 1.7 and 2.6 times the measured."}, "notes": ["BoltzTraP2 interpolated the bands from 3984 irreducible k-points. The sums over the Fermi surface are at 300 K, without spin–orbit coupling. The plasma frequency is Drude's, unscreened. All electrons are taken to have one mean free path λ, which isn't calculated. Correlations that make electrons heavier are left out."], "structure": {"cell": {"a": 9.048, "c": 13.188}, "sites": [["La", "6c", 0, 0, 0.3371], ["Zn", "9d", 0.5, 0, 0.5], ["Zn", "18f", 0.2919, 0, 0], ["Zn", "18h", 0.1633, 0.8367, 0.4885], ["Al", "6c", 0, 0, 0.0988]], "relaxed_in": "r²SCAN", "starting_structure": "a calculated one from the Alexandria database"}, "values": {"plasma_frequency_eV": 4.01, "rms_fermi_velocity_1e5_m_per_s": 7.14, "resistivity_times_mean_free_path_1e-16_ohm_m2": 23.3, "lowest_plasma_frequency_eV": 3.79, "highest_plasma_frequency_eV": 4.4, "resistivity_times_mean_free_path_along_best_axis_1e-16_ohm_m2": 20.3, "resistivity_times_mean_free_path_along_worst_axis_1e-16_ohm_m2": 25.1}, "ground_state": {"method": "r²SCAN", "program": "dft", "energy_above_hull_meV_per_atom": 15, "magnetic_order": "none"}, "notes_on_the_results": {"notes": ["The plasma frequency is 3.79 eV in the ab plane and 4.40 along c, with a root mean square of 4.01. On their own k-mesh, these sums have 0.20 states per eV and atom at the Fermi level.", "The resistivity times λ is 25.1 × 10⁻¹⁶ Ω m² in the ab plane and 20.3 along c, with a harmonic mean of 23.3."]}, "run_times": {"this_property": ["r²SCAN single point with band energies, 13 runs (19 atoms, 175 k-points): from 11 s (bands at 35 k-points) to 1.7 min (bands at 1,328 k-points) on 16 vCPUs (AMD EPYC), summing to 12 min.", "BoltzTraP2, band interpolation and Boltzmann transport, 5 runs (19 atoms, 6 bands): from 4 s (35 irreducible k-points) to 13 s (1,353 irreducible k-points) on 4 vCPUs (Intel Xeon), summing to 39 s.", "BoltzTraP2, band interpolation and Boltzmann transport (19 atoms, 6 bands, 3,984 irreducible k-points): 59 s on 32 vCPUs (Intel Xeon).", "Together these used 3.7 vCPU-hours."]}}